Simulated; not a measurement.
{"formula": "Bi2GeTe4", "space_group": "R-3m", "property": "one free layer's structure and bands, and the energy to peel it off the crystal", "method": {"name": "r²SCAN+rVV10, with HSE06 for the gap that is marked so", "program": "dft", "known_error": "In our tests its exfoliation energies lay within the wide scatter of measurements for three crystals and 35% under the one measurement for a fourth, the gaps of 11 monolayers were on average a fifth narrower than tunnelling spectra give on a substrate (which itself narrows them), and the ionisation energies of three dichalcogenides were within 0.15 eV of the usual values on a substrate, so that with the narrow gaps their affinities came out 0.4 to 0.6 eV too large, while wide-gap BN's ionisation energy was 1.5 eV too small. Those tests were all without HSE06."}, "notes": ["Here k is in the reciprocal vectors of the layer's cell.", "The layer's other figures leave out spin–orbit coupling.", "The shortest contact between the crystal's layers is Te–Te.", "The layer was relaxed with about 14 Å of vacuum between its images, keeping its symmetry, and wasn't tested for distortions or unstable vibrations. Its cell is converged to about 0.3% by its stress, with any steps made between relaxations in fixed cells.", "The space group and the ground state are the bulk crystal's, as are the sizes of the errors in the later notes, though their warnings about the method hold for the layer too.", "The remaining notes are on the crystal's structure and ground state.", "Without spin–orbit coupling, the gap in r²SCAN+rVV10 of a compound of Pb, Bi or Po can be far wider than the real one, as it is in PbTe and Bi₂Te₃.", "With spin–orbit coupling a gap in r²SCAN+rVV10 is usually too narrow, so it needn't be nearer the real one than the gap without."], "caution": "Some of these results are doubtful; see the notes after them.", "values": {"exfoliation_energy_meV_per_Å2": 18.7, "exfoliation_energy_meV_per_atom": 44, "layer_band_gap_eV": 1.23, "layer_gap_is_direct": null, "layer_least_direct_gap_eV": 1.32, "layer_least_direct_gap_at": "a point 0.2 of the way from Γ to K", "layer_band_gap_hse06_eV": 1.42, "layer_band_gap_with_spin_orbit_eV": 0.44, "layer_ionisation_energy_eV": 5.35, "layer_electron_affinity_eV": 4.12, "layer_magnetic_order": "none", "layer_thickness_between_outermost_nuclei_Å": 11.0, "layer_strain_when_freed_percent": -0.3, "layer_spacing_in_the_crystal_Å": 13.97, "shortest_contact_between_layers_Å": 3.92}, "structure": {"free_layer": {"layer_group_in_its_standard_setting": "p-3m1", "cell": {"a": 4.321, "b": 4.321, "gamma": 120.0}, "columns": ["element", "x", "y", "height_Å"], "atoms": [["Bi", 0.6667, 0.3333, -3.758], ["Bi", 0.3333, 0.6667, 3.758], ["Ge", 0.0, 0.0, 0.0], ["Te", 0.0, 0.0, -5.498], ["Te", 0.3333, 0.6667, -1.658], ["Te", 0.6667, 0.3333, 1.658], ["Te", 0.0, 0.0, 5.498]], "relaxed_in": "r²SCAN+rVV10"}, "bulk_crystal": {"cell": {"a": 4.335, "c": 41.924}, "sites": [["Bi", "6c", 0, 0, 0.4225], ["Ge", "3a", 0, 0, 0], ["Te", "6c", 0, 0, 0.1308], ["Te", "6c", 0, 0, 0.294]], "relaxed_in": "r²SCAN+rVV10", "starting_structure": "a calculated one from the Materials Project"}}, "ground_state": {"method": "r²SCAN+rVV10", "program": "dft", "energy_above_hull_meV_per_atom": 22, "magnetic_order": "none"}, "notes_on_the_results": {"notes": ["The layer's gap comes out indirect, with its valence top at a point near k = (0.2, 0.06) and its conduction bottom at Γ, but by under 0.1 eV, too little for the method to settle.", "In HSE06, by the DFT code, at the same positions and without spin–orbit coupling, the layer's gap is 1.42 eV, indirect by 0.15 eV. The crystal's gap in HSE06 is 1.00 eV.", "In the DFT code's r²SCAN+rVV10, the layer's gap is 0.44 eV with spin–orbit coupling and 1.23 eV without. The gaps alone don't show whether it has inverted the bands."]}, "run_times": {"this_property": ["r²SCAN+rVV10 single point, 7 runs (7 atoms): from 13 s (49 k-points, cell with vacuum) to 24 s (147 k-points) on 4 vCPUs, summing to 2.1 min.", "r²SCAN+rVV10 single point (7 atoms, 147 k-points): 10 s on 16 vCPUs (AMD EPYC).", "r²SCAN+rVV10 relaxation in a fixed cell, 3 runs (7 atoms, 49 k-points, cell with vacuum): from 52 s (3 steps) to 66 s (5 steps) on 4 vCPUs (Intel Xeon), summing to 2.9 min.", "r²SCAN+rVV10 single point with band energies, 10 runs (7 atoms, cell with vacuum): from 17 s (36 k-points, bands at 28 k-points) to 30 s (27 k-points, bands at 42 k-points) on 4 vCPUs, summing to 3.9 min.", "HSE06 single point with band energies (7 atoms, 98 k-points, bands at 6 k-points, cell with vacuum): 72 s on 32 vCPUs (AMD EPYC).", "HSE06 single point with band energies (7 atoms, 100 k-points, bands at 9 k-points): 42 min on 16 vCPUs (Intel Xeon).", "r²SCAN+rVV10+SOC single point with band energies, 2 runs (7 atoms, 25 k-points, cell with vacuum): 25 s (bands at 12 k-points) and 38 s (with a search for the band edges) on 16 vCPUs (AMD EPYC).", "Together these used 13 vCPU-hours."]}}